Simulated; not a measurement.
{"subject": "a clean grain boundary", "material": "Re (hcp)", "boundary": "(10-12)[1-210] symmetric tilt boundary", "method": "Plane-wave PAW DFT in our DFT code, at 0 K, without vibrations or spin–orbit coupling. The cell is a periodic bicrystal of 32 atoms, with two equivalent boundaries about 13 Å apart. r²SCAN relaxed its atoms (to 0.01 eV/Å, from a shaken start in place of the program's test for saddles) and its third vector, with the other two held at r²SCAN's bulk lattice. The boundary's energy is the bicrystal's excess over the perfect crystal, on the same k-points in the plane. The work of separation is the energy to part one boundary into two faces in the same repeat, so it has no plastic work and no larger reconstruction. The faces are as the cut leaves them, and may keep part of the boundary. r²SCAN relaxed the faces on a coarser mesh, and their energy is on the bicrystal's. The values in PBEsol and RPBE are single points on r²SCAN's structures, scaled evenly to each method's own bulk volume. The bicrystal's mesh has 192 k-points, a Gaussian smearing of 0.15 eV is extrapolated to none, and the smooth cutoff's middle is 450 eV in r²SCAN, 450 eV in PBEsol and 450 eV in RPBE. The search for lower electronic states was on for these energies.", "search": "Potentials only proposed the structures. 1,784 trials, many with annealing, varied the grains' slide and the boundary's number of atoms, in repeats of up to 4 coincidence cells. Most ran on the learned potential NEP89, and the learned potential PET-MAD ranked the best. The first two searches, which were independent, ended on the same energy. r²SCAN relaxed 2 candidates, and this is the lowest that ended soundly, or the simplest within 0.003 J/m² plus 0.7% of it. The cut is the weakest that the potential found among 14 flat and wavy ones.", "lab_check": "This sort missed its lab check, of clean boundaries in metals. The median of three of our higher-energy boundaries stood for a polycrystal. The energies were measured hot, and ours are at 0 K. Works of separation are unchecked.", "our_tests": "These are of samples from all our crystals. Of 62 boundaries searched again, about three times as long and from other seeds, 4 fell by 3 to 5% in energy and no other by over 1%. In 30, grains 1.7 times as thick changed the energy by 1.3% on average (at most 6.5%), and the excess volume by 0.03 Å (10% of its mean). Relaxing 13 again, with no symmetry and the program's own tolerances and test for saddles, left 12 within 0.5%, while one grain of the other transformed. On six, VASP's r²SCAN was within 3% of our DFT code's in the work of separation, and in the energy within 4%, or 0.003 J/m² for a twin of 0.02.", "geometry": {"relation": "The upper grain is the lower one turned by 180° about the boundary's normal.", "disorientation_deg": 86, "lower_grain's_directions": {"x": "[1-210]", "y": "[10-1-1]"}, "r²SCAN_lattice_constants_A": [2.758, 2.758, 4.462], "in_series": ["symmetric tilt about [1-210], at 86° (the tilt angle, which is 0° on (0001))", "twins by 180° about the boundary's normal"]}, "boundary_energy_J_m2": {"r²SCAN": 0.667, "PBEsol": 0.707, "RPBE": 0.64}, "work_of_separation_J_m2": {"r²SCAN": 6.41, "PBEsol": 6.8, "RPBE": 5.63}, "agreement": "The methods agree on the sign of the boundary's energy, and span 10% of r²SCAN's value. The methods agree on the sign of the work of separation, and span 18% of r²SCAN's value.", "r²SCAN_form": {"about": "A bond joins atoms within 3.32 Å. An atom is disturbed if its nearest shells, of twelve or more atoms, lie, as a root mean square, over a tenth of the shortest bond from their places in either grain. A hole's radius is the distance from its middle to the nearest nucleus. Counts are for one boundary.", "excess_volume_A3_per_A2": -0.01, "repeat_in_coincidence_cells": 1, "repeat's_area_A2": 18.0, "the_boundary's_plane_is": "a mirror", "disturbed_atoms_per_nm2": 11.1, "net_bonds_missing_per_nm2": 0.0, "bonds_cut_in_separation_per_nm2": 55.5, "shortest_distances_A": {"bicrystal": {"Re–Re": 2.6}, "bulk": {"Re–Re": 2.74}}, "roomiest_hole's_radius_A": {"bicrystal": 1.94, "bulk": 1.94}}, "r²SCAN_sites": {"about": "The 4 most disturbed of the boundary's unlike sites, and then the bulk's.", "columns": ["element", "height_over_the_boundary_A", "in_each_repeat", "bonds", "shortest_bond_A", "mean_bond_A", "voronoi_volume_A3", "bader_charge_e"], "rows": [["Re", 0.0, 1, 11, 2.6, 2.67, 13.9, -0.01], ["Re", 0.0, 1, 13, 2.7, 2.85, 15.7, -0.01], ["Re", 1.36, 2, 12, 2.68, 2.75, 14.6, -0.01], ["Re", 1.95, 2, 12, 2.6, 2.75, 14.6, -0.01], ["Re", "bulk", null, 12, 2.74, 2.75, 14.7, 0.0]]}, "r²SCAN_structure": {"about": "The relaxed bicrystal, in Cartesian Å. One boundary lies at z = 13.04, and the other at about 0.", "cell": [[2.758, 0.0, 0.0], [0.0, 6.537, 0.0], [0.0, 0.0, 26.076]], "atoms": ["Re 0.00 1.47 0.00", "Re 0.00 4.17 0.00", "Re 1.38 6.03 1.36", "Re 1.38 3.15 1.95", "Re 0.00 1.11 2.99", "Re 0.00 4.97 3.50", "Re 1.38 2.86 4.63", "Re 1.38 0.17 5.16", "Re 0.00 4.61 6.25", "Re 0.00 1.93 6.79", "Re 1.38 6.37 7.88", "Re 1.38 3.67 8.40", "Re 0.00 1.57 9.54", "Re 0.00 5.42 10.05", "Re 1.38 3.39 11.08", "Re 1.38 0.50 11.68", "Re 0.00 5.06 13.04", "Re 0.00 2.36 13.04", "Re 1.38 0.50 14.40", "Re 1.38 3.39 14.99", "Re 0.00 5.42 16.03", "Re 0.00 1.57 16.54", "Re 1.38 3.67 17.67", "Re 1.38 6.37 18.20", "Re 0.00 1.93 19.29", "Re 0.00 4.61 19.83", "Re 1.38 0.17 20.91", "Re 1.38 2.86 21.44", "Re 0.00 4.97 22.58", "Re 0.00 1.11 23.08", "Re 1.38 3.15 24.12", "Re 1.38 6.03 24.72"]}, "run_times": ["search for the boundary's low forms, on the learned potential NEP89 (in LAMMPS) and the learned potential PET-MAD, 2 runs: 346 to 426 s each on 16 vCPUs (AMD EPYC).", "r²SCAN relaxation of the bulk, in our DFT code (2 atoms): 26 s on 16 vCPUs (AMD EPYC).", "r²SCAN relaxation of one form of the boundary, with single points of it and of the perfect crystal, in our DFT code, 2 runs (32 atoms): 137 to 150 s each on 8 vCPUs (AMD EPYC).", "r²SCAN single points of the bicrystal and the perfect crystal, in our DFT code (32 atoms): 297 s on 16 vCPUs (AMD EPYC).", "search for the weakest cut, on the learned potential PET-MAD (32 atoms): 38 s on 16 vCPUs (AMD EPYC).", "r²SCAN relaxation and single point of the cleaved cell, in our DFT code (32 atoms): 245 s on 16 vCPUs (AMD EPYC).", "PBEsol relaxation of the bulk, in our DFT code (2 atoms): 17 s on 16 vCPUs (AMD EPYC).", "PBEsol single points of the bicrystal and the perfect crystal, in our DFT code (32 atoms): 104 s on 8 vCPUs (AMD EPYC).", "PBEsol single point of the cleaved cell, in our DFT code (32 atoms): 87 s on 16 vCPUs (AMD EPYC).", "RPBE relaxation of the bulk, in our DFT code (2 atoms): 18 s on 16 vCPUs (AMD EPYC).", "RPBE single points of the bicrystal and the perfect crystal, in our DFT code (32 atoms): 145 s on 8 vCPUs (AMD EPYC).", "RPBE single point of the cleaved cell, in our DFT code (32 atoms): 93 s on 16 vCPUs (AMD EPYC)."]}